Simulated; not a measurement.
{"formula": "Mg3ZrCo8", "space_group": "P3m1", "property": "electric field gradients and quadrupole couplings", "method": {"name": "r²SCAN", "program": "dft", "known_error": "In our tests on 74 crystals, none a known magnet or with a U, 83 quadrupole couplings lay typically 10% from the measured ones, but small ones can be far off, and in four salts with nearly degenerate d orbitals Fe's Mössbauer splittings were mostly 1.6 to 3 times too large."}, "notes": ["The gradients are for atoms at rest. Vzz is the tensor's principal value of largest size. A coupling is the size of eQVzz/h, for the isotope's tabulated quadrupole moment Q (Stone, IAEA, INDC(NDS)-0833, 2021). A site's number counts its element's sites in the structure's order.", "The gradients are those of the magnetic state, whose order, uneven filling of the orbitals or slight distortion can give a site a gradient or an asymmetry that the structure's symmetry forbids. Where it makes a site's atoms differ, the largest is given. An NQR line leaves out the hyperfine field of that order, which would split it.", "The remaining notes are on the crystal's structure and ground state.", "r²SCAN puts the magnetic metals Cr, Fe and Co too low in energy beside many of their compounds, so one that has been made can seem unstable, most of all where that element is among its competing phases.", "r²SCAN can give a metal moments that are too large, or that the real one lacks, and can choose the wrong order."], "caution": "Some of these results are doubtful; see the notes after them.", "structure": {"cell": {"a": 4.84, "c": 7.913}, "sites": [["Mg", "1a", 0, 0, 0], ["Mg", "1a", 0, 0, 0.3689], ["Mg", "1b", "1/3", "2/3", 0.4828], ["Zr", "1b", "1/3", "2/3", 0.8631], ["Co", "1c", "2/3", "1/3", 0.4326], ["Co", "1c", "2/3", "1/3", 0.9275], ["Co", "3d", 0.4985, 0.5015, 0.179], ["Co", "3d", 0.8366, 0.1634, 0.678]], "relaxed_in": "r²SCAN", "starting_structure": "a calculated one from the Alexandria database"}, "values": {"sites": {"Mg1": {"Vzz_1e21_V_per_m2": 0.34, "asymmetry": 0.0, "isotope": "25Mg", "quadrupole_coupling_size_MHz": 1.64, "highest_NQR_line_MHz": 0.492}, "Mg2": {"Vzz_1e21_V_per_m2": 0.01}, "Mg3": {"Vzz_1e21_V_per_m2": -0.54, "asymmetry": 0.0, "isotope": "25Mg", "quadrupole_coupling_size_MHz": 2.62, "highest_NQR_line_MHz": 0.786}, "Zr": {"Vzz_1e21_V_per_m2": -1.8, "asymmetry": 0.0, "isotope": "91Zr", "quadrupole_coupling_size_MHz": 7.68, "highest_NQR_line_MHz": 2.3}, "Co1": {"Vzz_1e21_V_per_m2": -1.01, "asymmetry": 0.0, "Vzz_axis": "along c", "isotope": "59Co", "quadrupole_coupling_size_MHz": 10.2, "highest_NQR_line_MHz": 2.19}, "Co2": {"Vzz_1e21_V_per_m2": -3.39, "asymmetry": 0.0, "Vzz_axis": "along c", "isotope": "59Co", "quadrupole_coupling_size_MHz": 34.4, "highest_NQR_line_MHz": 7.37}, "Co3": {"Vzz_1e21_V_per_m2": -3.25, "asymmetry": 0.87, "Vzz_axis": "at 31° to its shortest bond (to Co)", "isotope": "59Co", "quadrupole_coupling_size_MHz": 33.0, "highest_NQR_line_MHz": 6.49}, "Co4": {"Vzz_1e21_V_per_m2": -1.64, "asymmetry": 0.21, "Vzz_axis": "at 32° to its shortest bond (to Co)", "isotope": "59Co", "quadrupole_coupling_size_MHz": 16.7, "highest_NQR_line_MHz": 3.56}}}, "ground_state": {"method": "r²SCAN", "program": "dft", "energy_above_hull_meV_per_atom": 11, "magnetic_order": "ferromagnetic"}, "notes_on_the_results": {"notes": ["By Löwdin's projections, Co2's d orbitals hold 7.82 electrons, and dxy + dx²−y² − (dxz + dyz)/2 − dz² is +0.10, with z along the axis of Vzz; Co3's d orbitals hold 7.83 electrons, and dxy + dx²−y² − (dxz + dyz)/2 − dz² is +0.11, with z along the axis of Vzz; Co4's d orbitals hold 7.84 electrons, and dxy + dx²−y² − (dxz + dyz)/2 − dz² is +0.12, with z along the axis of Vzz. These counts move charge from anions to cations, so they compare only between sites with like neighbours, and to about 0.03 electron. A positive imbalance makes Vzz more positive, but uneven p orbitals, which aren't counted, often outweigh it.", "At Mg1, Mg2, Mg3 and Zr, a coarser mesh of k-points may change the gradient by up to a quarter, or by 0.04 × 10²¹ V/m² where it is small.", "At Mg2 the asymmetry comes out as 0.00, and 25Mg's coupling and highest NQR line as 0.055 and 0.016 MHz. Only Vzz is given as a value, and it shows only that the gradient is near zero, since in a metal so small a one may be mostly the k-mesh's noise.", "Where the asymmetry is near 1, Vzz's sign and axis say little."]}, "run_times": {"this_property": ["r²SCAN single point with electric field gradients, 2 runs (12 atoms, spin-polarised): 67 s (700 k-points) and 1.9 min (1,352 k-points) on 16 vCPUs (AMD EPYC).", "r²SCAN single point (12 atoms, 800 k-points, spin-polarised): 96 s on 16 vCPUs (AMD EPYC).", "Together these used 74 vCPU-minutes."]}}